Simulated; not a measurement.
{"formula": "PbB4O7", "space_group": "Pmn2_1", "property": "point defect", "of": {"defect": "interstitial O"}, "method": {"name": "DD-RSH-CAM supercell at one k-point, with the atoms held where r²SCAN left them after a search in PBEsol, and corrected for its size", "program": "VASP 6.6.1, with our DFT code for the band gap and the permittivities, and pydefect 0.10.1 for the correction"}, "notes": ["Charges from +2 to −2 were calculated, in a supercell of 120 atoms whose images lie 9.6 Å apart. There, at one mean-value k-point, away from Γ, VASP relaxed 17 defect structures with PBEsol, and then, with r²SCAN, the best at each charge that the defect held. A relaxation stops, often at its first step in the second functional, once it is predicted to gain under 4 meV more in the first or 8 meV in the second, and that gain is counted. One that runs out of steps may have up to 50 meV left. The size correction (after Kumagai and Oba) uses a static permittivity of 12 to 22 by axis.", "Each charge's spin was chosen at a k-point that splits degenerate levels, and in PBEsol unless another came close there, so a higher one may be the true one. Only its likeliest places were calculated, so a lower one may have been missed. Only the nearest neighbours are listed, so longer bonds may be left out.", "The remaining notes are on the crystal's structure and ground state.", "The gap in r²SCAN is typically 20 to 30% too narrow, by our tests.", "With spin–orbit coupling a gap in r²SCAN is usually too narrow, so it needn't be nearer the real one than the gap without."], "caution": "Some of these results are doubtful; see the notes after them.", "values": {"host_band_gap_eV": 6.88, "stable_charges": [2, 1, 0, -2], "transition_levels": [{"charges": "+2/+1", "above_valence_band_eV": 0.64, "below_conduction_band_eV": 6.23}, {"charges": "+1/0", "above_valence_band_eV": 1.23, "below_conduction_band_eV": 5.65}, {"charges": "0/-2", "above_valence_band_eV": 3.92, "below_conduction_band_eV": 2.96}]}, "structure": {"cell": {"a": 10.858, "b": 4.46, "c": 4.249}, "sites": [["Pb", "2a", 0, 0.1962, 0], ["B", "4b", 0.1221, 0.6741, 0.4926], ["B", "4b", 0.2485, 0.8233, 0.9653], ["O", "2a", 0, 0.7641, 0.3852], ["O", "4b", 0.1367, 0.7304, 0.8245], ["O", "4b", 0.1446, 0.3609, 0.419], ["O", "4b", 0.2194, 0.872, 0.3197]], "relaxed_in": "r²SCAN", "starting_structure": "a measured one from the Crystallography Open Database"}, "ground_state": {"method": "r²SCAN", "program": "our DFT code", "energy_above_hull_meV_per_atom": 0, "magnetic_order": "none"}, "notes_on_the_results": {"notes": ["VASP then ran DD-RSH-CAM on five of the defect's structures and on the perfect cell, with the atoms held. Those are the states that were stable in r²SCAN or might become so, and the hybrid hasn't tested any other charge. The valence-band top is the perfect cell's highest level, moved by r²SCAN's step from its k-point to the true top, and the gap of 6.9 eV is DD-RSH-CAM's by our DFT code. These values leave out spin–orbit coupling, which narrows the ground state's gap by 0.58 eV. DD-RSH-CAM's share of exact exchange falls from 100% at short range to 27% at long range, which is the inverse of the crystal's electronic permittivity, and is half way between at 0.3 Å.", "As the Fermi level rises through the gap, the defect's charge goes from +2 to +1, then 0, then −2. (+2/+1) lies 0.64 eV above the valence-band top and 6.23 eV below the conduction-band bottom. (+1/0) lies 1.23 eV above the valence-band top and 5.65 eV below the conduction-band bottom. (0/−2) lies 3.92 eV above the valence-band top and 2.96 eV below the conduction-band bottom. It takes more than one electron at once (negative U), and there the charge −1 lies 2.21 eV higher.", "Counting from the valence-band top, the study from r²SCAN's energies, in HSE06's gap of 5.6 eV, has (+2/+1) at 0.43 eV; (+1/0) at 0.87 eV; (0/−2) at 3.07 eV. That puts (+2/+1) 5.20 eV, (+1/0) 4.76 eV and (0/−2) 2.56 eV below HSE06's conduction-band bottom.", "At a charge of −2, it has 2 B at 1.44 Å and 1 Pb at 2.15 Å, and 2 B atoms have moved 0.7 Å towards it. At a charge of 0, it has 1 O at 1.39 Å and 1 B at 1.41 Å. At a charge of +1, with one unpaired electron and 49% of the atoms' spin on one O, it has 1 O at 1.39 Å. At a charge of +2, it has 1 O at 1.39 Å.", "At a charge of +1, DD-RSH-CAM leaves a force of 2.1 eV/Å, net of any in the perfect cell, on an atom, so that state might gain up to some tenths of an eV by relaxing.", "Not every starting structure settled in the search for a distortion that traps a hole at a charge of −2, so a lower state at a charge of −1 may have been missed.", "In the study in r²SCAN, the last hole at a charge of +2 is bound hardly more deeply, if at all, than one that traps itself in the perfect crystal, which gains 0.31 eV with its self-interaction avoided. So it may belong or pass to the host, and that charge may not be stable. In our tests on nine oxides of Zn, Cd or main-group metals, DD-RSH-CAM's gap was always wider than the measured one, by 0.7 eV on average. So this gap may be too wide, and levels may lie nearer one edge or both than is given."], "on_the_method": {"known_error": "This sort of defect wasn't checked systematically, but donors' levels deeper than 0.1 eV were 0.4 eV from measured ones on average, and anion vacancies' 0.2 eV."}}, "run_times": {"this_property": ["Our DFT code, r²SCAN DFPT permittivity and Born charges with their ground state (24 atoms, 60 k-points, further k-points of its own for the field's response): 13 s on 16 vCPUs (AMD EPYC).", "Our DFT code, RPA@r²SCAN dielectric matrix at one q-point with its ground state (24 atoms, 4 k-points, 858 empty bands, 150 eV screening cutoff): 24 s on 16 vCPUs (Intel Xeon).", "Our DFT code, DD-RSH-CAM single point (24 atoms, 36 k-points): 37 s on 16 vCPUs (Intel Xeon).", "Our DFT code, DD-RSH-CAM's screened stand-in single point with band energies (24 atoms, 36 k-points, bands at 3 k-points): 79 s on 16 vCPUs (Intel Xeon).", "Our DFT code, r²SCAN single point (24 atoms, 60 k-points): 11 s on 4 vCPUs (AMD EPYC).", "Our DFT code, HSE06 single point with band energies (24 atoms, 36 k-points, bands at 3 k-points): 42 s on 16 vCPUs (AMD EPYC).", "Our DFT code, r²SCAN single point with band energies (24 atoms, 147 k-points, bands at 4 k-points): 23 s on 4 vCPUs (Intel Xeon).", "Our DFT code, r²SCAN DFPT Γ-point phonons, permittivity and Born charges with their ground state (24 atoms, 60 k-points, further k-points of its own for the field's response): 50 s on 16 vCPUs (AMD EPYC).", "pydefect, finite-size charge corrections, 27 runs: 1 to 7 s each on 4 vCPUs (AMD EPYC), summing to 65 s.", "Its runs, timed or not, include those on the perfect crystal, and the semilocal search for the defect's structures."]}}